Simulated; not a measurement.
{"formula": "Ti6IrGa", "space_group": "Pm-3", "property": "magnetic moments under pressure", "method": {"name": "r²SCAN, from cells of slightly less and more volume with the shape and atoms relaxed, at 0 K", "program": "dft", "known_error": "In our tests of r²SCAN on three strongly magnetic metals, the net moment's fall with pressure was within 12% of the measured one in two of them, but three times too small in YFe₂, and in 29 crystals whose d ln m/d ln V was 1 or more, another meta-GGA found no magnetic order in half, and typically differed by a factor of two in the rest."}, "notes": ["The values leave out spin–orbit coupling.", "The remaining notes are on the crystal's structure and ground state.", "r²SCAN can give a metal moments that are too large, or that the real one lacks, and can choose the wrong order."], "caution": "Some of these results are doubtful; see the notes after them.", "structure": {"cell": {"a": 5.035}, "sites": [["Ti", "6f", 0.2493, 0, 0.5], ["Ir", "1a", 0, 0, 0], ["Ga", "1b", 0.5, 0.5, 0.5]], "relaxed_in": "r²SCAN", "starting_structure": "a calculated one from the Open Quantum Materials Database"}, "values": {"log_moment_slope_with_log_volume": 1.02, "hydrostatic_bulk_modulus_GPa": 147}, "ground_state": {"method": "r²SCAN", "program": "dft", "energy_above_hull_meV_per_atom": 9, "magnetic_order": "ferromagnetic", "kind_of_order_is_decided_in_this_method": false}, "notes_on_the_results": {"notes": ["With 2% less and more volume (steps of 0.02 in ln V), and the shape and atoms relaxed, in the same magnetic order, the pressure changes by +3.04 and −2.82 GPa, which is a bulk modulus of 147 GPa.", "The integral of the spin density's size, which is 0.50 μB per atom, changes by −2.18% when squeezed and by +1.92% when stretched, so d ln m/d ln V is 1.02. The net moment changes by −0.059 and +0.050 μB per formula unit.", "Its elastic constants didn't settle whether the structure is mechanically stable, and these results are for it with its symmetry kept.", "The remaining notes are on the crystal's structure and ground state.", "The magnetic order is undecided, since the lowest states are too close to rank with confidence."]}, "run_times": {"this_property": ["r²SCAN relaxation in a fixed cell, 3 runs (8 atoms, 686 k-points, spin-polarised, 3 steps): 10 to 12 s each on 16 vCPUs (AMD EPYC), summing to 32 s."]}}